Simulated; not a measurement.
{"formula": "MoMnCo6", "space_group": "Pmm2", "property": "electric field gradients and quadrupole couplings", "method": {"name": "r²SCAN", "program": "dft", "known_error": "In our tests on 74 crystals, none a known magnet or with a U, 83 quadrupole couplings lay typically 10% from the measured ones, but small ones can be far off, and in four salts with nearly degenerate d orbitals Fe's Mössbauer splittings were mostly 1.6 to 3 times too large."}, "notes": ["The gradients are for atoms at rest. Vzz is the tensor's principal value of largest size. A coupling is the size of eQVzz/h, for the isotope's tabulated quadrupole moment Q (Stone, IAEA, INDC(NDS)-0833, 2021). A site's number counts its element's sites in the structure's order.", "The gradients are those of the magnetic state, whose order, uneven filling of the orbitals or slight distortion can give a site a gradient or an asymmetry that the structure's symmetry forbids. Where it makes a site's atoms differ, the largest is given. An NQR line leaves out the hyperfine field of that order, which would split it.", "The remaining notes are on the crystal's structure and ground state.", "r²SCAN puts the magnetic metals Cr, Fe and Co too low in energy beside many of their compounds, so one that has been made can seem unstable, most of all where that element is among its competing phases.", "r²SCAN can give a metal moments that are too large, or that the real one lacks, and can choose the wrong order."], "caution": "Some of these results are doubtful; see the notes after them.", "structure": {"cell": {"a": 4.106, "b": 5.024, "c": 4.477}, "sites": [["Mo", "1a", 0, 0, 0], ["Mn", "1d", 0.5, 0.5, 0.2787], ["Co", "1b", 0, 0.5, 0.9731], ["Co", "1c", 0.5, 0, 0.3362], ["Co", "2g", 0, 0.2557, 0.4965], ["Co", "2h", 0.5, 0.2485, 0.7938]], "relaxed_in": "r²SCAN", "starting_structure": "a calculated one from the Alexandria database"}, "values": {"sites": {"Mo": {"Vzz_1e21_V_per_m2": 1.96, "asymmetry": 0.12, "isotope": "95Mo", "quadrupole_coupling_size_MHz": 1.04, "highest_NQR_line_MHz": 0.312}, "Mn": {"Vzz_1e21_V_per_m2": 1.46, "asymmetry": 0.39, "isotope": "55Mn", "quadrupole_coupling_size_MHz": 11.7, "highest_NQR_line_MHz": 3.41}, "Co1": {"Vzz_1e21_V_per_m2": 3.78, "asymmetry": 0.96, "Vzz_axis": "along b (towards a neighbouring Mo)", "isotope": "59Co", "quadrupole_coupling_size_MHz": 38.4, "highest_NQR_line_MHz": 7.41}, "Co2": {"Vzz_1e21_V_per_m2": 4.46, "asymmetry": 0.11, "Vzz_axis": "along b (towards a neighbouring Mn)", "isotope": "59Co", "quadrupole_coupling_size_MHz": 45.3, "highest_NQR_line_MHz": 9.69}, "Co3": {"Vzz_1e21_V_per_m2": -2.58, "asymmetry": 0.3, "Vzz_axis": "at 57° to its shortest bond (to Co)", "isotope": "59Co", "quadrupole_coupling_size_MHz": 26.2, "highest_NQR_line_MHz": 5.56}, "Co4": {"Vzz_1e21_V_per_m2": 4.11, "asymmetry": 0.26, "Vzz_axis": "towards a neighbouring Mn", "isotope": "59Co", "quadrupole_coupling_size_MHz": 41.8, "highest_NQR_line_MHz": 8.89}}}, "ground_state": {"method": "r²SCAN", "program": "dft", "energy_above_hull_meV_per_atom": 185, "magnetic_order": "antiferromagnetic"}, "notes_on_the_results": {"notes": ["By Löwdin's projections, Co1's d orbitals hold 7.83 electrons, and dxy + dx²−y² − (dxz + dyz)/2 − dz² is +0.10, with z along the axis of Vzz; Co2's d orbitals hold 7.78 electrons, and dxy + dx²−y² − (dxz + dyz)/2 − dz² is +0.07, with z along the axis of Vzz; Co4's d orbitals hold 7.76 electrons, and dxy + dx²−y² − (dxz + dyz)/2 − dz² is +0.09, with z along the axis of Vzz. These counts move charge from anions to cations, so they compare only between sites with like neighbours, and to about 0.03 electron. A positive imbalance makes Vzz more positive, but uneven p orbitals, which aren't counted, often outweigh it.", "At Mo and Mn, a coarser mesh of k-points may change the gradient by up to a quarter, or by 0.04 × 10²¹ V/m² where it is small.", "Where the asymmetry is near 1, Vzz's sign and axis say little.", "The remaining notes are on the crystal's structure and ground state.", "Against the structure on which the magnetic orders were first compared, the lowest one's relaxation strains the crystal by up to 2.5% and shifts atoms by up to 0.10 Å."]}, "run_times": {"this_property": ["r²SCAN single point with electric field gradients, 2 runs (16 atoms, spin-polarised): 80 s (448 k-points) and 1.8 min (990 k-points) on 16 vCPUs (AMD EPYC).", "r²SCAN single point (16 atoms, 480 k-points, spin-polarised): 93 s on 16 vCPUs (AMD EPYC).", "Together these used 75 vCPU-minutes."]}}